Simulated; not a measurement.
{"formula": "Ti2NbC", "space_group": "R-3m", "property": "orbital make-up of the electronic states", "method": {"name": "r²SCAN, with Löwdin's projections of the states", "program": "our DFT code", "known_error": "In our tests on 61 crystals, our DFT code and VASP agreed within 0.05 eV on a centre and 1 point on a share nine times in ten, but another choice of orbitals often changes a share by 10 to 60% of itself, and typically moves a centre by 0.1 eV, or by 0.3 for an early metal's d and 0.7 for a metal's p."}, "notes": ["Our DFT code projects the states on free atoms' orbitals, made orthogonal by Löwdin's method, and our own script averages over energy, so counts and shares are approximate.", "A shell's centre is the mean energy of the middle 80% of its filled states, over all its element's atoms, and its marks are the means around their 10% and 90% points. Its count includes its share of the bonds, so a formally empty shell has one too.", "Energies are from the Fermi level, and states are counted down to −17 eV. A shell may have gaps between its marks, so its centre is a mean and needn't be a level. Weight in a distant band can pull a mark far out, and the centre too.", "Densities of states are of both spins, and are converged to about 5%, except beside narrow peaks and in dips. Those at the Fermi level are averaged over about 0.1 eV, so beside a steep edge they take in its tail.", "The rest of the states lies in shells that aren't named, such as most elements' outer s, or in no orbital, as between the atoms. Most metals' empty p shells aren't projected on, so their neighbours' counts and shares take in part of that weight."], "structure": {"cell": {"a": 3.006, "c": 22.073}, "sites": [["Ti", "6c", 0, 0, 0.2209], ["Nb", "3a", 0, 0, 0], ["C", "3b", 0, 0, 0.5]], "relaxed_in": "r²SCAN", "starting_structure": "a calculated one from the Alexandria database"}, "values": {"filled_shells": {"Ti 3d": {"electrons_per_atom": 2.8, "centre_eV": -2.12, "lower_mark_eV": -6.0, "upper_mark_eV": -0.3}, "Nb 4d": {"electrons_per_atom": 4.3, "centre_eV": -1.42, "lower_mark_eV": -2.8, "upper_mark_eV": -0.3}, "C 2p": {"electrons_per_atom": 3.4, "centre_eV": -3.41, "lower_mark_eV": -4.9, "upper_mark_eV": -1.9}}, "states_at_the_fermi_level_per_eV_per_atom": 1.02, "mean_states_per_eV_per_atom_in_ranges_from_the_fermi_level": {"−1.5 to 0 eV": 0.9, "−0.3 to 0 eV": 0.92, "0 to 0.3 eV": 0.89, "0 to 1.5 eV": 0.72}, "shares_at_the_fermi_level_percent": {"Ti 3d": 56, "Nb 4d": 30, "C 2p": 3, "the rest": 12}, "states_at_the_fermi_level_per_eV_per_atom_of_its_element": {"Ti 3d": 1.14, "Nb 4d": 1.21, "C 2p": 0.1}}, "ground_state": {"method": "r²SCAN", "program": "our DFT code", "energy_above_hull_meV_per_atom": 99, "magnetic_order": "none"}, "notes_on_the_results": {"notes": ["Within 1.5 eV of the Fermi level the density of states, per eV and atom and averaged over about 0.1 eV, is highest (1.18) at −1.35 eV. It stays above half of that from −2.53 to −1.02 eV, which reaches beyond those 1.5 eV. Within 1.5 eV of the Fermi level it is lowest (0.51) at +0.50 eV."]}, "run_times": {"this_property": ["Our DFT code, r²SCAN single point with density of states (4 atoms, 14×14×14 k-mesh, 25×25×25 k-mesh for the density of states): 15 s on 16 vCPUs (AMD EPYC)."]}}